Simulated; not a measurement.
{"formula": "La5Ir3", "space_group": "P4/ncc", "property": "electric field gradients and quadrupole couplings", "method": {"name": "r²SCAN", "program": "dft", "known_error": "These runs use's own PAW data, which differ from the ground state's."}, "notes": ["The gradients are for atoms at rest. Vzz is the tensor's principal value of largest size. A coupling is the size of eQVzz/h, for the isotope's tabulated quadrupole moment Q (Stone, IAEA, INDC(NDS)-0833, 2021). A site's number counts its element's sites in the structure's order.", "Spin–orbit coupling is left out, which can move the gradients at and beside Ir. In our tests it moved some heavy elements' by next to nothing, and Bi's in Bi₂Se₃ by over half."], "caution": "Some of these results are doubtful; see the notes after them.", "structure": {"origin_choice": 2, "cell": {"a": 11.438, "c": 6.636}, "sites": [["La", "4b", 0.75, 0.25, 0], ["La", "16g", 0.0436, 0.157, 0.0994], ["Ir", "4c", 0.25, 0.25, 0.3635], ["Ir", "8f", 0.0964, 0.9036, 0.25]], "relaxed_in": "r²SCAN", "starting_structure": "a calculated one from the Materials Project"}, "values": {"sites": {"La1": {"Vzz_1e21_V_per_m2": 8.04, "asymmetry": 0.0, "isotope": "139La", "quadrupole_coupling_size_MHz": 40.0, "highest_NQR_line_MHz": 8.58}, "La2": {"Vzz_1e21_V_per_m2": -4.55, "asymmetry": 0.85, "isotope": "139La", "quadrupole_coupling_size_MHz": 22.6, "highest_NQR_line_MHz": 4.48}, "Ir1": {"Vzz_1e21_V_per_m2": -12.7, "asymmetry": 0.0, "Vzz_axis": "along c (towards a neighbouring Ir)", "isotope": "191Ir", "quadrupole_coupling_size_MHz": 251, "highest_NQR_line_MHz": 125}, "Ir2": {"Vzz_1e21_V_per_m2": -23.0, "asymmetry": 0.9, "Vzz_axis": "at 84° to its shortest bond (to La)", "isotope": "191Ir", "quadrupole_coupling_size_MHz": 454, "highest_NQR_line_MHz": 256}}}, "ground_state": {"method": "r²SCAN", "program": "dft", "energy_above_hull_meV_per_atom": 0, "magnetic_order": "none"}, "notes_on_the_results": {"notes": ["By Löwdin's projections in the DFT code, Ir1's d orbitals hold 8.10 electrons, and dxy + dx²−y² − (dxz + dyz)/2 − dz² is +0.09, with z along the axis of Vzz; Ir2's d orbitals hold 8.11 electrons, and dxy + dx²−y² − (dxz + dyz)/2 − dz² is −0.05, with z along the axis of Vzz. These counts move charge from anions to cations, so they compare only between sites with like neighbours, and to about 0.03 electron. A positive imbalance makes Vzz more positive, but uneven p orbitals, which aren't counted, often outweigh it.", "The gradient at Ir1 and Ir2 is less sure than the known error says.", "At La1 and La2, a coarser mesh of k-points may change the gradient by up to a quarter, or by 0.04 × 10²¹ V/m² where it is small.", "Where the asymmetry is near 1, Vzz's sign and axis say little.", "The remaining notes are on the crystal's structure and ground state.", "Learned potentials relaxed some other structures of this formula and put them higher, and DFT didn't calculate them, so one may still be lower."]}, "run_times": {"this_property": ["r²SCAN single point with electric field gradients (32 atoms, 128 k-points): 4.8 min on 4 vCPUs (Intel Xeon).", "r²SCAN single point with electric field gradients on a coarser k-mesh as a check (32 atoms, 72 k-points): 2.6 min on 4 vCPUs (Intel Xeon).", "r²SCAN single point (32 atoms, 108 k-points): 69 s on 16 vCPUs (AMD EPYC).", "Together these used 48 vCPU-minutes."]}}